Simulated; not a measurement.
{"formula": "EuPd2P2", "space_group": "I4/mmm", "property": "Bader charges", "method": {"name": "r²SCAN, with Bader's analysis of the density", "program": "our DFT code", "known_error": "In our tests on over 100 crystals, our DFT code's and VASP's mean charges of an element differed by 0.01 e in the median, and by about 0.3 e at most, in perchlorates, where our DFT code's match a calculation with all the electrons."}, "notes": ["A Bader charge is not an oxidation state: in a salt it's usually smaller, and in an alloy it also counts how the atoms share the space.", "Our own script averages the atoms' charges, and gives any maximum of the density on a bond between two like atoms of a non-metal or metalloid to those atoms.", "Electrons between the atoms, as in an electride, count as an atom's unless the density has a maximum there.", "The remaining notes are on the crystal's structure and ground state.", "r²SCAN puts Eu's filled 4f levels too high, which narrows the gap of a compound of divalent Eu or closes it, and its volume can be 5% too small.", "r²SCAN can choose the wrong magnetic order in a metal."], "caution": "The crystal's structure or ground state is in some doubt; see the notes after the results.", "values": {"mean_charges_e": {"Eu": 1.42, "Pd": -0.23, "P": -0.48}, "mean_basin_volumes_Å3": {"Eu": 17.7, "Pd": 17.0, "P": 17.0}}, "structure": {"cell": {"a": 4.176, "c": 9.816}, "sites": [["Eu", "2a", 0, 0, 0], ["Pd", "4d", 0, 0.5, 0.25], ["P", "4e", 0, 0, 0.3876]], "relaxed_in": "r²SCAN", "starting_structure": "a calculated one from the Materials Project"}, "ground_state": {"method": "r²SCAN", "program": "our DFT code", "energy_above_hull_meV_per_atom": 0, "magnetic_order": "antiferromagnetic"}, "notes_on_the_results": {"notes": ["The remaining notes are on the crystal's structure and ground state.", "Learned potentials relaxed some other structures of this formula and put them higher, and DFT didn't calculate them, so one may still be lower."]}, "run_times": {"this_property": ["Our DFT code, r²SCAN single point with Bader charges (10 atoms, 576 k-points, spin-polarised): 52 s on 16 vCPUs (AMD EPYC)."]}}